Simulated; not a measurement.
{"formula": "RbTl2TaCl8", "space_group": "P2/m", "property": "relaxed structure and formation energy", "method": {"name": "r²SCAN+rVV10", "program": "our DFT code"}, "notes": ["The values with spin–orbit coupling rest on a further run, with no atom moved. All the others leave it out. In our tests on six compounds, our DFT code and VASP differed by 0.01 eV per atom on average in the coupling's effect on the formation energy.", "The hull is built from a list of measured and predicted phases of these elements, in the same method. Most of those were relaxed by a learned potential and then loosely by DFT, which in a few left the potential's cell as it was.", "In our tests the cohesive energies of 22 transition metals missed by 0.4 eV per atom on average, and a compound carries its elements' errors in proportion.", "Without spin–orbit coupling, which lowers free atoms of Tl, Pb, Bi and Po, the cohesive energy is too high.", "A label such as Cl1 counts that element's sites, in the structure's order.", "The formation energy is relative to bcc Rb, hcp Tl, bcc Ta and Cl₂ molecules.", "Our list of phases has no other structure of this formula, so none was compared.", "The gap of a halide in r²SCAN+rVV10 is typically 25 to 35% too narrow, by our tests."], "values": {"formation_energy_eV_per_atom": -1.587, "energy_above_hull_meV_per_atom": 80, "cohesive_energy_eV_per_atom": 3.62, "band_gap_eV": 1.71, "gap_is_direct": false, "least_direct_gap_eV": 1.76, "density_g_per_cm3": 4.27, "volume_Å3_per_atom": 31.04, "magnetic_order": "none", "formation_energy_with_spin_orbit_eV_per_atom": -1.558, "band_gap_with_spin_orbit_eV": 1.68, "least_direct_gap_with_spin_orbit_eV": 1.72, "dimensions_of_bonding": 3, "is_polar": false, "nearest_neighbours_Å": {"Ta–Cl": 2.33, "Tl–Cl": 2.89, "Rb–Cl": 3.36}, "neighbours": {"Rb": "8 Cl (2 at 3.36, 4 at 3.46 and 2 at 3.51 Å)", "Tl": "6 Cl (2 at 2.89, 2 at 3.30 and 2 at 3.39 Å, the nearest two 83° apart) [2 more Cl at 3.86 Å]", "Ta": "6 Cl (2 at 2.33 and 4 at 2.37 Å) [TaCl₆ octahedron]", "Cl1": "2 Tl at 2.89 Å (97° apart) and 2 Rb at 3.36 and 3.51 Å", "Cl2": "1 Ta at 2.33 Å and 2 Tl at 3.30 Å", "Cl3": "1 Ta at 2.37 Å, 1 Tl at 3.39 Å and 1 Rb at 3.46 Å"}, "lowest_mixture_of_other_formulas": [{"formula": "RbTaCl6", "space_group": "C2/c", "share_of_atoms": 0.667, "formation_energy_eV_per_atom": -1.893, "structure_is_from": "the Materials Project"}, {"formula": "TlCl", "space_group": "Pm-3m", "share_of_atoms": 0.333, "formation_energy_eV_per_atom": -1.214, "structure_is_from": "the Materials Project"}], "energy_above_that_mixture_meV_per_atom": 80}, "structure": {"cell": {"a": 5.801, "b": 9.441, "c": 7.208, "beta": 109.33}, "sites": [["Rb", "1a", 0, 0, 0], ["Tl", "2l", 0.5, 0.2304, 0.5], ["Ta", "1b", 0, 0.5, 0], ["Cl", "2m", 0.4048, 0, 0.7296], ["Cl", "2n", 0.4114, 0.5, 0.1935], ["Cl", "4o", 0.0698, 0.321, 0.7934]], "relaxed_in": "r²SCAN+rVV10", "before_relaxation": {"source": "a calculated one from the Alexandria database", "space_group": "P2/m", "cell": {"a": 6.222, "b": 9.448, "c": 8.053, "beta": 110.68}, "sites": [["Rb", "1a", 0, 0, 0], ["Tl", "2l", 0.5, 0.2313, 0.5], ["Ta", "1b", 0, 0.5, 0], ["Cl", "2m", 0.4638, 0, 0.7278], ["Cl", "2n", 0.3941, 0.5, 0.1724], ["Cl", "4o", 0.0597, 0.3215, 0.8111]]}}, "notes_on_the_results": {"notes": ["DFT reaches this structure both by itself and after a learned potential has taken the relaxation's first steps. No distortion of lower symmetry was looked for, except any that an order of spins or orbitals brings, so the crystal may be unstable against one.", "Through its 6 Cl, Tl shares edges with 2 Tl and 2 Ta. Through its 6 Cl, Ta shares edges with 4 Tl. That count leaves out Rb.", "The crystal's strongest bonds, judged by their lengths, formed layers before its relaxation, and now form a three-dimensional network. A bond that joins them, Rb–Cl, has shortened from 4.20 to 3.51 Å.", "No moments survive from a start with parallel spins.", "The band gap is indirect, from the zone-boundary point k = (0, 0.5, 0.5) to the zone-boundary point k = (0.5, 0.5, −0.5). The least direct gap lies at the zone-boundary point k = (0.5, 0, −0.5). Here k is in the reciprocal axes of the conventional cell."], "on_the_method": {"known_error": "On compounds with a large volume per atom in our tests, it missed measured formation enthalpies by 0.06 eV per atom and volumes by 1.7% on average. Its competing phases and elements may have used any of our builds. Put on one zero, their energies agreed within 0.13 meV per atom in nine of ten, but about one magnetic run in fifty ended in another state."}}, "run_times": {"relaxation_and_ground_state": ["The learned potential PET-MAD, first guess at the structure, which DFT may not use (12 atoms): 21 s on 4 vCPUs (Intel Xeon).", "Our DFT code, r²SCAN+rVV10 single point, 3 runs (12 atoms): from 12 s (20 k-points) to 19 s (20 k-points, spin-polarised) on 4 vCPUs (Intel Xeon), summing to 46 s.", "Our DFT code, r²SCAN+rVV10 single point (12 atoms, 120 k-points): 7 s on 16 vCPUs (Intel Xeon).", "Our DFT code, r²SCAN+rVV10 relaxation, 4 runs (12 atoms): from 5 s (24 k-points, 2 steps) to 11 s (24 k-points, 9 steps) on 16 vCPUs (Intel Xeon), summing to 30 s.", "Our DFT code, r²SCAN+rVV10 single point with band energies (12 atoms, 24 k-points, bands at 78 k-points): 6 s on 16 vCPUs (Intel Xeon).", "Our DFT code, r²SCAN+rVV10 single point with band energies, 2 runs (12 atoms, 24 k-points): 14 s (bands at 9 k-points) and 16 s (bands at 24 k-points) on 4 vCPUs (Intel Xeon).", "Our DFT code, r²SCAN+rVV10+SOC single point with band energies (12 atoms, 20 k-points, bands at 10 k-points): 7 s on 16 vCPUs (Intel Xeon).", "Together these used 20 vCPU-minutes."]}}